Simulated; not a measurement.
{"formula": "PbO", "space_group": "Pnma", "property": "infrared spectrum", "method": {"name": "r²SCAN+rVV10, from the harmonic vibrations at Γ and the Born charges, with the response to a field in r²SCAN", "program": "dft", "known_error": "In our tests of r²SCAN on 200 measured infrared and Raman lines of 41 crystals, half of the frequencies were within 1.6% and nine in ten within 7%, soft ones worst, but no intensity was compared with a measurement."}, "notes": ["Only a few kinds of bond are examined in naming a mode's motion, so it may also stretch others.", "The lines are at their harmonic, transverse frequencies. Stability away from Γ wasn't calculated. Intensities are areas, averaged over directions and for a mole of the formula as it's written. A relative one has the largest as 100, and is null where symmetry forbids the line. Brackets give the direction of the field that is absorbed. Only the main shares of the kinetic energy are given.", "The values leave out spin–orbit coupling.", "The remaining notes are on the crystal's structure and ground state.", "The gap in r²SCAN+rVV10 is typically 20 to 30% too narrow, by our tests.", "With spin–orbit coupling a gap in r²SCAN+rVV10 is usually too narrow, so it needn't be nearer the real one than the gap without."], "caution": "Some of these results are doubtful; see the notes after them.", "values": {"infrared_active_lines": 7, "strongest_line_cm-1": 155, "its_intensity_km_per_mol": 784, "total_intensity_km_per_mol": 1862, "highest_polar_longitudinal_frequency_cm-1": 534, "lines": [{"frequency_cm-1": 16, "symmetry": "Ag", "relative_intensity": null, "raman_active": true, "kinetic_energy": "Pb 93%"}, {"frequency_cm-1": 17, "symmetry": "B3g", "relative_intensity": null, "raman_active": true, "kinetic_energy": "Pb 93%"}, {"frequency_cm-1": 35, "symmetry": "B2g", "relative_intensity": null, "raman_active": true, "kinetic_energy": "Pb 93%"}, {"frequency_cm-1": 55, "symmetry": "Au", "relative_intensity": null, "raman_active": false, "kinetic_energy": "Pb 100%"}, {"frequency_cm-1": 58, "symmetry": "B1g", "relative_intensity": null, "raman_active": true, "kinetic_energy": "Pb 100%"}, {"frequency_cm-1": 64, "symmetry": "B3u (∥ a)", "relative_intensity": 0, "raman_active": false, "kinetic_energy": "Pb 100%"}, {"frequency_cm-1": 66, "symmetry": "B2g", "relative_intensity": null, "raman_active": true, "kinetic_energy": "Pb 100%"}, {"frequency_cm-1": 121, "symmetry": "B1u (∥ c)", "relative_intensity": 27, "raman_active": false, "kinetic_energy": "Pb 66%, O 34%"}, {"frequency_cm-1": 125, "symmetry": "Ag", "relative_intensity": null, "raman_active": true, "kinetic_energy": "Pb 65%, O 35%"}, {"frequency_cm-1": 155, "symmetry": "B2u (∥ b)", "relative_intensity": 100, "raman_active": false, "kinetic_energy": "O 93%", "motion": "stretches Pb–O"}, {"frequency_cm-1": 157, "symmetry": "B3g", "relative_intensity": null, "raman_active": true, "kinetic_energy": "O 93%", "motion": "stretches Pb–O"}, {"frequency_cm-1": 171, "symmetry": "B1u (∥ c)", "relative_intensity": 48, "raman_active": false, "kinetic_energy": "O 59%, Pb 41%"}, {"frequency_cm-1": 173, "symmetry": "Ag", "relative_intensity": null, "raman_active": true, "kinetic_energy": "O 59%, Pb 41%"}, {"frequency_cm-1": 291, "symmetry": "B3u (∥ a)", "relative_intensity": 0, "raman_active": false, "kinetic_energy": "O 99%"}, {"frequency_cm-1": 294, "symmetry": "B2g", "relative_intensity": null, "raman_active": true, "kinetic_energy": "O 99%"}, {"frequency_cm-1": 298, "symmetry": "Au", "relative_intensity": null, "raman_active": false, "kinetic_energy": "O 100%", "motion": "stretches Pb–O"}, {"frequency_cm-1": 301, "symmetry": "B1g", "relative_intensity": null, "raman_active": true, "kinetic_energy": "O 100%", "motion": "stretches Pb–O"}, {"frequency_cm-1": 415, "symmetry": "Ag", "relative_intensity": null, "raman_active": true, "kinetic_energy": "O 99%", "motion": "stretches Pb–O"}, {"frequency_cm-1": 419, "symmetry": "B1u (∥ c)", "relative_intensity": 9, "raman_active": false, "kinetic_energy": "O 99%", "motion": "stretches Pb–O"}, {"frequency_cm-1": 439, "symmetry": "B3u (∥ a)", "relative_intensity": 52, "raman_active": false, "kinetic_energy": "O 93%", "motion": "stretches Pb–O"}, {"frequency_cm-1": 532, "symmetry": "B2g", "relative_intensity": null, "raman_active": true, "kinetic_energy": "O 93%", "motion": "stretches Pb–O"}]}, "structure": {"cell": {"a": 12.053, "b": 3.495, "c": 3.567}, "sites": [["Pb", "4c", 0.1353, 0.25, 0.2416], ["O", "4c", 0.3175, 0.25, 0.1539]], "relaxed_in": "r²SCAN+rVV10", "starting_structure": "a calculated one from the Open Quantum Materials Database"}, "ground_state": {"method": "r²SCAN+rVV10", "program": "dft", "energy_above_hull_meV_per_atom": 35, "magnetic_order": "none"}, "notes_on_the_results": {"notes": ["By symmetry, the optical modes are 4Ag + 2B1g + 4B2g + 2B3g, seen in Raman spectra alone; 3B1u + B2u + 3B3u, seen in infrared spectra alone; and 2Au, seen in neither.", "The Born charges, as means over directions and each element's atoms, are 3.02 for Pb and −3.02 for O. A line's dipole needn't follow from the mean Born charges, since their principal values run from −3.46 to −2.22 for O.", "The lowest vibration at Γ, at 16 cm⁻¹, is too near zero to tell whether the crystal would distort.", "The remaining notes are on the crystal's structure and ground state.", "The crystal lies 35 meV per atom above another structure of this formula, a measured one (COD 9012701) in space group P4/nmm."]}, "run_times": {"this_property": ["r²SCAN+rVV10 finite-difference Γ-point phonons with their ground state (8 atoms, 112 k-points): 18 s on 16 vCPUs (AMD EPYC).", "r²SCAN DFPT permittivity and Born charges with their ground state (8 atoms, 112 k-points, further k-points of its own for the field's response): 29 s on 16 vCPUs (AMD EPYC).", "Together these used 13 vCPU-minutes."]}}